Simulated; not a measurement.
{"formula": "Zr2Ga", "space_group": "I4/mcm", "property": "relaxed structure and ground state", "method": {"name": "SCAN", "program": "VASP 6.6.1", "in_general": "The crystal is relaxed with density functional theory in VASP, a plane-wave PAW code, using SCAN, a meta-GGA functional, with spin. DFT starts from a learned potential's guess (PET-MAD or PET-OMat) where that lies near the starting structure, and from the starting structure too where the guess goes far. A few collinear magnetic orders are tried wherever a moment survives, and the relaxation keeps the starting symmetry unless such an order lowers it. All this is at 0 K, for perfectly ordered crystals, without zero-point energy, spin–orbit coupling, a Hubbard U or long-range dispersion forces. VASP gives the energies, forces and stresses, and our own optimiser moves the atoms and the cell, with the stress corrected for the finite cutoff."}, "values": {"volume_Å3_per_atom": 20.22, "density_g_per_cm3": 6.9, "formation_energy_eV_per_atom": -0.568, "band_gap_eV": 0.0, "magnetic_order": "none"}, "structure": {"cell": {"a": 6.69, "c": 5.421}, "sites": [["Zr", "8h", 0.1535, 0.6535, 0], ["Ga", "4a", 0, 0, 0.25]], "relaxed_in": "SCAN", "starting_structure": "a measured one from the Crystallography Open Database", "before_relaxation": {"space_group": "I4/mcm", "cell": {"a": 6.708, "c": 5.437}, "sites": [["Zr", "8h", 0.1543, 0.6543, 0], ["Ga", "4a", 0, 0, 0.25]]}}, "measured": ["Measured at an unlisted temperature: a = 6.708 Å and c = 5.437 Å (Havinga et al., Journal of the Less-Common Metals 27, 169, 1972; COD 1524521). The relaxed volume is 0.8% smaller. In the measured cell, the relaxed fractional coordinates put every atom within 0.01 Å of its measured place."], "notes_on_the_results": {"notes": ["Relaxed Zr₂Ga: space group I4/mcm, 6 atoms in the primitive cell, 20.22 Å³ per atom, 6.90 g/cm³", "Neighbours: Zr has 4 Ga at 2.88 Å and 11 Zr (1 at 2.90 and 10 at 3.27 to 3.59 Å). Ga has 2 Ga at 2.71 Å and 8 Zr at 2.88 Å.", "Formation energy: −0.568 eV per atom, from ω-Zr (space group P6/mmm; SCAN puts this form 15 meV per atom lower than hcp Zr) and α-Ga (space group Cmce).", "Magnetism: no moments. No lower state came from starting with parallel spins.", "Band gap (SCAN): none, so it is a metal. The density of states at the Fermi level, averaged over about 0.1 eV, is 0.92 per eV per atom."]}, "run_times": {"this_calculation": ["VASP, SCAN single point, 4 runs (6 atoms): from 16 min (192 k-points, light settings) to 1.8 h (192 k-points, spin-polarised, light settings) on 4 vCPUs (AMD EPYC), summing to 3.6 h.", "The learned potential PET-OMat, finite-difference Hessian to precondition DFT's relaxation (6 atoms): 11 s on 4 vCPUs (AMD EPYC).", "VASP, SCAN relaxation (6 atoms, 192 k-points, 4 steps): 10 min on 16 vCPUs (Intel Xeon).", "VASP, SCAN single point with band energies (6 atoms, 360 k-points, bands at 94 k-points): 7.5 min on 16 vCPUs (AMD EPYC).", "Together these used 19 vCPU-hours."]}}